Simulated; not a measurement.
{"material": "amorphous Sb₃₉Ge₂₂Se₃₉", "family": "selector and phase-change alloys", "design": {"base": "Ge", "second": "Sb", "second_percent": 39, "third": "Se", "third_percent": 39, "fourth": null, "fourth_percent": 0}, "nominal_atomic_percent": {"Ge": 22.0, "Sb": 39.0, "Se": 39.0}, "method": "One cell of this glass, which learned potentials quenched from the melt and DFT then relaxed. One cell's values scatter about the glass's. The melts were cooled under a load, which was chosen to bring six trial glasses near their measured densities. So fast a quench leaves more disorder than a real glass has, and the composition may really crystallise or unmix. VASP then calculated the cells in r²SCAN+rVV10 at one k-point, without spin. A cell counts as relaxed if no force is over 0.15 eV/Å. A learned potential proposes how the ions follow a strain or a field, and directions in which it slides are pinned. That can leave one cell's modulus a fifth too high. The moduli are Voigt's averages, an upper bound. Neighbours are counted within 0.4 Å of the sum of their covalent radii but not across four-membered rings, and their means are over the atoms. The mean bond length averages each kind of bond's median. The formation energy is from the elements' crystals and molecules, whose runs had their own cutoff and k-meshes, with no correction. The electrons' responses are plain r²SCAN's. The spectrum is of independent electrons on a finer mesh, with the empty bands raised by HSE06's shift. Tauc's line is fitted where α is 100,000 to 400,000 per cm. The index is at 1550 nm, from that spectrum alone. The index leaves out the defects' absorption, below the Tauc gap or under 0.25 eV in r²SCAN. A nearly gapless cell's index can be a fifth from the others'.", "check_against_measurements": {"summary": "Against measurements on chalcogenide films and glasses, this method's mean error, and its root-mean-square error in a change, were: density 3% low and 4% (32 cases, and 1 with no value); Young's modulus 14% low and 20% (32 cases); index 7% high and 11% (18 cases); dielectric constant κ 4% high and 24% (8 cases, and 2 with no value); Tauc gap 22% low and 29% (27 cases). Over amorphous materials of all sorts, they were 1% high and 2% for 50 bond lengths, and 1% high and 13% for 53 coordination numbers. Between like materials the Tauc gap did no better than predicting no change. There were too few cases to judge dielectric constant κ. No formation energy or thermal conductivity was compared.", "properties": {"density": {"bar": "met", "least_change_taken_as_resolved": "10%"}, "Young's modulus": {"bar": "missed, with an error in a change of 20%, against a bar of 13% and 44% for predicting no change", "least_change_taken_as_resolved": "22%"}, "refractive index": {"bar": "missed, with an error in a change of 11%, against a bar of 3.5% and 22% for predicting no change", "least_change_taken_as_resolved": "13%"}, "mean bond length": {"bar": "missed, with an error in a change of 2.7% among films, against a bar of 2% and 22% for predicting no change", "least_change_taken_as_resolved": "4%"}, "mean coordination number": {"bar": "missed, with an error in a change of 13% (15% among films), against a bar of 10% and 69% for predicting no change", "least_change_taken_as_resolved": "17%"}}, "failed": {"Tauc gap, between like materials": "an error in a change of 29%, against a bar of 9% and 24% for predicting no change"}}, "atoms_in_the_cell": {"Ge": 22, "Sb": 40, "Se": 40}, "density_g_per_cm3": 5.348, "youngs_modulus_gpa": 25.955, "mean_coordination": 2.863, "mean_bond_length_angstrom": 2.646, "formation_energy_ev_per_atom": -0.055, "refractive_index": 4.419, "tauc_gap_ev": 0.598, "bulk_modulus_gpa": 20.806, "shear_modulus_gpa": 10.044, "hse06_gap_between_levels_at_gamma_ev": 0.652, "failures": ["It gave no response to a field. The electrons didn't reach self-consistency."], "structure_from_the_learned_potential": {"cubic_cell_side_angstrom": 14.341, "positions_angstrom": {"Ge": [[8.916, 1.3, 13.543], [13.91, 10.843, 9.553], [11.757, 3.529, 1.925], [10.758, 10.398, 3.678], [1.412, 10.003, 12.842], [12.522, 9.439, 5.217], [7.697, 2.626, 3.071], [2.225, 3.767, 10.14], [3.515, 2.051, 4.144], [4.611, 1.31, 0.973], [7.414, 6.854, 11.164], [12.059, 3.311, 10.746], [10.916, 6.236, 12.062], [14.198, 11.676, 11.819], [6.324, 0.958, 9.256], [4.74, 9.268, 2.998], [0.864, 2.279, 6.62], [1.193, 3.783, 13.312], [5.516, 13.955, 13.812], [6.294, 5.953, 3.094], [8.964, 13.571, 3.785], [0.642, 4.377, 3.09]], "Sb": [[2.123, 2.446, 1.862], [12.003, 5.016, 5.781], [13.466, 0.656, 7.971], [11.828, 11.695, 13.068], [10.571, 13.991, 9.555], [0.008, 0.442, 2.511], [2.308, 10.101, 3.651], [5.091, 9.04, 7.611], [3.814, 10.803, 13.865], [3.44, 13.026, 8.864], [0.259, 14.226, 11.121], [3.545, 10.242, 9.686], [4.648, 3.5, 7.728], [9.725, 13.479, 6.549], [13.865, 8.199, 9.633], [4.829, 12.77, 6.283], [14.057, 11.724, 5.265], [3.335, 12.412, 2.239], [2.144, 7.052, 1.251], [0.492, 9.408, 0.926], [7.1, 11.912, 0.207], [0.746, 12.524, 7.838], [5.69, 10.08, 11.561], [1.725, 0.381, 13.516], [5.747, 0.791, 3.315], [2.039, 8.049, 11.095], [8.78, 12.614, 11.348], [8.976, 7.849, 5.47], [11.883, 0.165, 12.149], [9.108, 1.927, 6.674], [0.261, 5.376, 7.083], [7.032, 11.288, 7.514], [5.689, 3.522, 14.182], [10.424, 10.276, 10.9], [9.83, 6.94, 2.746], [6.01, 11.643, 2.966], [12.617, 7.521, 0.89], [8.705, 4.919, 8.842], [1.407, 6.419, 4.663], [12.326, 14.056, 5.502]], "Se": [[8.824, 13.77, 0.8], [6.587, 12.756, 9.756], [8.16, 3.344, 0.807], [7.747, 4.623, 4.446], [2.544, 1.987, 8.507], [12.613, 1.495, 0.877], [11.17, 5.587, 9.719], [11.672, 11.404, 8.865], [4.464, 8.286, 0.804], [2.431, 5.962, 13.27], [2.166, 0.526, 5.435], [3.415, 5.496, 9.047], [8.757, 1.781, 9.43], [13.403, 7.615, 3.863], [6.205, 0.841, 6.764], [5.313, 7.526, 11.9], [11.16, 4.075, 12.966], [0.57, 8.023, 7.293], [0.081, 4.534, 10.926], [11.191, 8.244, 6.818], [5.293, 7.491, 4.577], [7.407, 4.495, 11.015], [9.79, 1.658, 3.706], [4.623, 4.677, 2.027], [6.724, 1.104, 12.378], [3.229, 2.768, 12.013], [8.596, 10.286, 4.732], [13.124, 3.182, 4.13], [3.24, 10.335, 6.192], [3.766, 4.132, 5.379], [11.53, 2.979, 7.399], [7.991, 7.487, 8.947], [7.54, 7.196, 1.555], [10.332, 9.303, 1.606], [0.421, 12.97, 0.662], [13.817, 5.034, 1.066], [12.723, 7.66, 12.579], [11.16, 12.593, 2.95], [9.049, 7.542, 12.742], [3.659, 13.213, 12.407]]}}, "structure_relaxed_by_dft": {"cubic_cell_side_angstrom": 14.405, "positions_angstrom": {"Ge": [[9.039, 1.301, 13.619], [14.003, 10.883, 9.556], [11.751, 3.442, 2.142], [10.964, 10.441, 3.999], [1.436, 10.098, 12.946], [12.669, 9.485, 5.757], [7.722, 2.616, 3.064], [2.304, 3.779, 10.153], [3.54, 2.087, 4.064], [4.581, 1.323, 0.891], [7.49, 6.823, 11.374], [12.085, 3.34, 10.744], [11.083, 6.255, 12.172], [14.33, 11.756, 11.826], [6.425, 0.96, 9.333], [4.751, 9.326, 3.057], [0.968, 2.213, 6.567], [1.078, 3.878, 13.31], [5.6, 14.058, 13.824], [6.214, 5.918, 3.028], [9.079, 13.662, 3.752], [0.584, 4.378, 3.105]], "Sb": [[2.096, 2.555, 1.779], [11.808, 5.174, 5.628], [13.661, 0.559, 7.97], [11.98, 11.801, 13.108], [10.67, 13.993, 9.612], [14.37, 0.548, 2.496], [2.311, 10.136, 3.74], [5.158, 9.117, 7.411], [3.832, 10.94, 14.01], [3.373, 12.939, 8.886], [0.342, 14.292, 11.104], [3.835, 10.155, 9.705], [4.69, 3.502, 7.692], [9.762, 13.521, 6.492], [14.036, 8.241, 9.726], [4.822, 12.909, 6.319], [14.095, 11.844, 5.097], [3.377, 12.438, 2.322], [2.004, 7.129, 1.279], [0.38, 9.513, 0.954], [7.09, 11.925, 0.111], [0.754, 12.485, 7.711], [6.001, 10.156, 11.608], [1.789, 0.433, 13.556], [5.774, 0.769, 3.188], [2.134, 8.153, 11.171], [8.832, 12.696, 11.439], [8.574, 7.766, 5.403], [12.045, 0.191, 12.169], [9.147, 1.954, 6.775], [0.018, 5.392, 6.995], [7.106, 11.42, 7.497], [5.761, 3.526, 14.117], [10.51, 10.34, 11.001], [9.754, 6.973, 2.82], [6.087, 11.709, 2.971], [12.603, 7.587, 0.917], [8.908, 5.423, 8.701], [1.141, 6.535, 4.625], [12.392, 14.136, 5.505]], "Se": [[9.053, 13.639, 0.565], [6.675, 12.832, 9.804], [8.178, 3.356, 0.813], [7.566, 4.575, 4.484], [2.662, 1.962, 8.572], [12.582, 1.506, 0.881], [11.339, 5.71, 9.817], [11.727, 11.273, 8.84], [4.3, 8.426, 0.837], [2.357, 6.054, 13.375], [2.244, 0.467, 5.336], [3.449, 5.511, 9.026], [8.89, 1.721, 9.487], [13.273, 7.745, 3.952], [6.193, 0.837, 6.798], [5.574, 7.687, 12.379], [11.344, 4.077, 13.019], [0.673, 7.927, 7.381], [0.126, 4.522, 10.806], [10.623, 7.276, 6.948], [5.052, 7.371, 4.489], [7.64, 4.532, 10.903], [9.849, 1.738, 3.746], [4.584, 4.708, 1.868], [6.853, 1.151, 12.407], [3.21, 2.866, 12.132], [8.691, 10.308, 4.994], [13.263, 3.056, 4.174], [3.11, 10.416, 6.253], [3.631, 4.114, 5.419], [11.465, 3.183, 7.389], [8.006, 7.839, 9.28], [7.514, 7.178, 1.532], [10.331, 9.374, 1.9], [0.497, 13.099, 0.667], [13.812, 5.096, 1.11], [12.889, 7.701, 12.684], [11.234, 12.593, 2.952], [9.212, 7.477, 12.929], [3.717, 13.334, 12.427]]}}, "run_times": ["melt and quench on a learned NEP in LAMMPS, and an anneal on PET-MAD-S 1.6, 6 runs (98 to 102 atoms): 1,105 to 1,351 s each on 4 vCPUs (AMD EPYC).", "r²SCAN+rVV10 relaxation in VASP, 6 runs (98 to 102 atoms): 375 to 1,826 s each on 16 vCPUs (AMD EPYC, Intel Xeon).", "r²SCAN response to a field in VASP, 3 runs (98 to 102 atoms): 2,916 to 3,822 s each on 16 vCPUs (AMD EPYC).", "r²SCAN+rVV10 force constants in VASP, 2 runs (98 atoms): 388 to 588 s each on 16 vCPUs (AMD EPYC, Intel Xeon).", "r²SCAN+rVV10 elastic constants in VASP, 6 runs (98 to 102 atoms): 631 to 1,219 s each on 16 vCPUs (AMD EPYC, Intel Xeon).", "HSE06 levels in VASP, 4 runs (98 to 102 atoms): 154 to 420 s each on 16 vCPUs (AMD EPYC, Intel Xeon).", "r²SCAN optical spectrum in VASP, 4 runs (98 to 102 atoms): 313 to 757 s each on 16 vCPUs (AMD EPYC, Intel Xeon).", "r²SCAN response to a field in VASP, with no result: 4,771 s on 16 vCPUs (AMD EPYC)."]}